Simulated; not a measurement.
{"formula": "NaCrSi2O6", "space_group": "C2/c", "property": "relaxed structure and ground state", "method": {"name": "vdW-DF2", "program": "VASP 6.6.1", "in_general": "The crystal is relaxed with density functional theory in VASP, a plane-wave PAW code, using vdW-DF2, a nonlocal van der Waals functional, with spin. DFT starts from a learned potential's guess (PET-MAD or PET-OMat) where that lies near the starting structure, and from the starting structure too where the guess goes far. A few collinear magnetic orders are tried wherever a moment survives, and the relaxation keeps the starting symmetry unless such an order lowers it. All this is at 0 K, for perfectly ordered crystals, without zero-point energy, spin–orbit coupling or a Hubbard U. VASP gives the energies, forces and stresses, and our own optimiser moves the atoms and the cell, with the stress corrected for the finite cutoff.", "caveats": ["This functional's exchange is a GGA's, which makes a magnetic insulator's gap far too narrow, or closes it. In our test rev-vdW-DF2 gave NiCl₂ 1.0 eV, where HSE06 gave 4.2."]}, "notes": ["This functional's exchange is a GGA's, which makes a magnetic insulator's gap far too narrow, or closes it. In our test rev-vdW-DF2 gave NiCl₂ 1.0 eV, where HSE06 gave 4.2."], "values": {"volume_Å3_per_atom": 11.13, "density_g_per_cm3": 3.39, "formation_energy_eV_per_atom": -2.695, "band_gap_eV": 2.25, "least_direct_gap_eV": 2.25, "magnetic_order": "antiferromagnetic", "net_spin_moment_μB_per_formula_unit": 0.0, "largest_atomic_spin_moment_μB": 2.37}, "structure": {"cell": {"a": 9.805, "b": 8.862, "c": 5.382, "beta": 107.8}, "sites": [["Na", "4e", 0, 0.2031, 0.25], ["Cr", "4e", 0, 0.594, 0.25], ["Si", "8f", 0.2068, 0.0909, 0.7622], ["O", "8f", 0.1154, 0.4196, 0.1387], ["O", "8f", 0.1385, 0.2574, 0.6932], ["O", "8f", 0.1467, 0.0078, 0.9851]], "relaxed_in": "vdW-DF2", "starting_structure": "a measured one from the Crystallography Open Database", "before_relaxation": {"space_group": "C2/c", "cell": {"a": 9.572, "b": 8.709, "c": 5.268, "beta": 107.5}, "sites": [["Na", "4e", 0, 0.2001, 0.25], ["Cr", "4e", 0, 0.5923, 0.25], ["Si", "8f", 0.2074, 0.0918, 0.7657], ["O", "8f", 0.1137, 0.4216, 0.1366], ["O", "8f", 0.1395, 0.2589, 0.6967], ["O", "8f", 0.1471, 0.0095, 0.9908]]}}, "measured": ["Measured at an unlisted temperature: a = 9.572 Å, b = 8.709 Å, c = 5.268 Å and β = 107.50° (Origlieri et al., American Mineralogist 88, 1025, 2003; COD 9003044). The relaxed volume is 6.3% larger. In the measured cell, the relaxed fractional coordinates put every atom within 0.04 Å of its measured place."], "notes_on_the_results": {"notes": ["Relaxed NaCrSi₂O₆: space group C2/c, 20 atoms in the primitive cell, 11.13 Å³ per atom, 3.39 g/cm³", "Neighbours: Na has 8 O (6 at 2.39 to 2.46 and 2 at 2.89 Å). Cr has 6 O (2 at 1.98, 2 at 2.06 and 2 at 2.11 Å) [CrO₆ octahedron, angles 81 to 97°]. Si has 4 O (1 at 1.62, 2 at 1.66 and 1 at 1.67 Å) [SiO₄ tetrahedron, angles 105 to 116°]. O1 has 1 Si at 1.66 Å, 2 Cr at 2.06 and 2.11 Å and 1 Na at 2.39 Å. O2 has 1 Si at 1.62 Å, 1 Cr at 1.98 Å (Si–O–Cr 146°) and 1 Na at 2.40 Å. O3 has 2 Si at 1.66 and 1.67 Å (140° apart) and 2 Na at 2.46 and 2.89 Å. The shortest Na–Si distance is 3.05 Å, Si–Si 3.14 Å, Cr–Cr 3.16 Å, Na–Cr 3.24 Å and Cr–Si 3.25 Å.", "Formation energy: −2.695 eV per atom, from bcc Na (space group Im-3m), antiferromagnetic bcc Cr (space group Im-3m), Si (space group Fd-3m) and O₂ molecules.", "Magnetism: antiferromagnetic, with no net moment. Spins are opposed in all of the Cr–Cr pairs at 3.16 Å. The spins form alternating (001) layers, 2.6 Å apart. The moments within atomic spheres, whose radii are about 0.4 of each atom's shortest bond and so grow with it, are Cr ±2.37 μB.", "This is the lowest state found from 11 collinear starts. On the structure relaxed from parallel spins, rougher runs with fewer k-points give the states these energies in meV per Cr, by the share of Cr–Cr pairs that are opposed: this order (all at 3.17 Å and all at 5.55 Å), −3.6; all at 3.17 Å and half at 5.55 Å, −2.3; half at 3.17 Å and half at 5.55 Å, −2.0; all at 3.17 Å and none at 5.55 Å, −0.4; parallel, 0. With each relaxed and with the full k-points, this state lies 4.1 meV per Cr below parallel spins. The list leaves out further states, from −0.1 up.", "Band gap (vdW-DF2): 2.25 eV, direct, at the zone-boundary point k = (0, 0, 0.5). Here k is in the reciprocal axes of the conventional cell."]}, "run_times": {"this_calculation": ["VASP, vdW-DF2 single point, 17 runs: from 30 s (20 atoms, 24 k-points, light settings) to 3.4 min (40 atoms, 12 k-points, spin-polarised, light settings) on 32 vCPUs, summing to 35 min.", "The learned potential PET-OMat, finite-difference Hessian to precondition DFT's relaxation, 2 runs (20 atoms): 9 to 10 s each on 4 vCPUs (Intel Xeon).", "VASP, vdW-DF2 relaxation, 2 runs (20 atoms, spin-polarised): 3.3 min (24 k-points, 4 steps) and 8.2 min (108 k-points, 3 steps) on 32 vCPUs (AMD EPYC).", "VASP, vdW-DF2 single point with band energies (20 atoms, 108 k-points, bands at 139 k-points, spin-polarised): 7.0 min on 32 vCPUs (AMD EPYC).", "Together these used 29 vCPU-hours."]}}